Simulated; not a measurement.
{"material": "amorphous Hf₀.₆Ta₀.₄O₁.₃₄N₀.₅₇ on Si", "family": "amorphous insulators on silicon, germanium and other cubic channels", "design": {"channel": "Si", "host": "Hf", "guest": "Ta", "share": 0.4, "nitrogen": 0.3}, "what": "one periodic stack of amorphous Hf₀.₆Ta₀.₄O₁.₃₄N₀.₅₇ and Si(001), with two interfaces", "formula": "Hf24Ta16N28O62Si88", "method": "A stack is periodic, with two abrupt interfaces on Si(001), and has no native oxide, interlayer, hydrogen or fixed charge. The insulator has just enough extra anions to take the electrons of the faces' cut bonds. The insulator was melted and quenched between the faces by the learned potential PET-MAD, with every mass set to 25 u, under restraints that keep the channel whole, its back bonds free of anions, the anions apart and the film unpolarised. Then r²SCAN relaxed it for up to about eight steps at one k-point, with the channel's inner planes held, and lined up the two sides by the potentials at their atoms. The insulator's edges are medians over 6 cells of the glass alone, which PET-MAD quenched and r²SCAN relaxed. They are from PBE0 with 1/ε∞ of exact exchange, in one snapshot of PET-MAD's zero-point and 300 K vibrations. The channel's edges are HSE06's at r²SCAN's lattice, with the valence edge raised as spin–orbit coupling raises r²SCAN's. The code is our DFT code, but for the channel's lattice and spin–orbit shift and the glass's ε∞, which are VASP's.", "check_against_measurements": {"summary": "This method failed its check, against internal photoemission from one group on 12 channels and photoemission from seven groups on silicon. Between channels, a change in the insulator's conduction edge over the channel's valence edge was 0.68 eV off (root mean square), where 0.5 was allowed and predicting no change gives 0.70. A change of insulator was 0.69 eV off for electrons, against 0.64, and 0.87 for holes, against 0.92. Without silica, both were about twice as far off as predicting no change. Against internal photoemission, the conduction edges of insulators other than silica lay 0.5 eV too low on silicon, on average, and 0.5 eV too high on germanium. Barriers for holes were 0.7 eV too high on average, and Al₂O₃'s and HfO₂'s on silicon 0.9 to 2.3 eV too high. Nine of the alloy channels weren't compared, SiGe among them. The channel's gap, which the barrier for electrons subtracts, is unchecked, as are the density, the permittivity and the bonds.", "properties": {}}, "caveats": ["The potential feels no long-range field, and it sets where the ions near the interface end up, and so the interface's dipole. Melting eight pairs again in r²SCAN moved their mean barriers by up to 0.7 eV, and the standard errors leave that out.", "A stack has a gap if r²SCAN gives it over 0.3 eV at its one k-point. The others are averaged in, and the mean is unsound if they are the majority.", "By our own rule, a cell is partly crystallised if its cations' strongest Bragg peak is over half a perfect crystal's. Glassy ones have 0.15 to 0.4 of it, and some lie between.", "The hybrid's gaps of these glasses can miss those of real films by about 2 eV either way. Silica's is 9.9 eV against a measured 8.9 (Afanas'ev and Stesmans, 2000)."], "against_photoemission": "This very pair wasn't compared. In the check's HfO₂ on Si, the insulator's conduction edge over the channel's valence edge is 0.65 eV below the median of 3 series of measurements (whose values span 0.1 eV), and the barrier for holes is 1.12 eV above the median of 6 series of measurements (whose values span 0.6 eV). In the check's Hf₀.₇Si₀.₃O₂ on Si, the insulator's conduction edge over the channel's valence edge is 0.37 eV below the median of 2 series of measurements (whose values span 0.5 eV), and the barrier for holes is 1.20 eV above the median of 2 series of measurements (whose values span 0.6 eV). In the check's Hf₀.₉Si₀.₁O₂ on Si, the insulator's conduction edge over the channel's valence edge is 0.25 eV below one group's measured value, and the barrier for holes is 0.63 eV above one group's measured value. Nitrogen moves the valence edge, and this design may miss by another amount.", "this_stack": {"electron_barrier_ev": 0.354, "hole_barrier_ev": 2.637, "r2scan_gap_at_one_k_point_ev": 1.04}, "mean_of_all_stacks": {"electron_barrier_ev": 0.429, "hole_barrier_ev": 2.562, "percent_with_a_gap": 100.0}, "partly_crystallised": false, "strongest_bragg_peak_of_the_cations": 0.31, "mean_atom_of_the_channel_faces": {"bonds_to_insulator_anions": 2.0, "bonds_to_insulator_cations": 0.0, "bonds_along_the_face": 0.0, "share_with_under_four_bonds": 0.0}, "largest_force_left_ev_angstrom": 0.069, "quench_ps": 13.8, "structure_from_learned_potential": {"lattice_angstrom": [[10.88, 0.0, 0.0], [0.0, 10.88, 0.0], [0.0, 0.0, 29.549]], "sites_fractional": [["Si", 0.9532, 0.9756, 0.4835], ["Si", 0.2673, 0.2726, 0.4695], ["Si", 0.9928, 0.4734, 0.4631], ["Si", 0.2563, 0.7699, 0.4552], ["Si", 0.4707, 0.977, 0.4505], ["Si", 0.7777, 0.2724, 0.4658], ["Si", 0.479, 0.4779, 0.4605], ["Si", 0.7699, 0.7594, 0.4565], ["Si", 0.1312, 0.3689, 0.4171], ["Si", 0.3593, 0.1282, 0.4148], ["Si", 0.1189, 0.8792, 0.4099], ["Si", 0.3733, 0.6226, 0.4153], ["Si", 0.6293, 0.3711, 0.4175], ["Si", 0.8814, 0.1151, 0.4226], ["Si", 0.6227, 0.8661, 0.4119], ["Si", 0.8814, 0.6156, 0.4155], ["Si", 0.0011, 0.2432, 0.3719], ["Si", 0.2451, 0.0012, 0.3667], ["Si", 0.9989, 0.7463, 0.3679], ["Si", 0.2476, 0.4988, 0.3692], ["Si", 0.4988, 0.2484, 0.3703], ["Si", 0.7511, 0.0017, 0.3706], ["Si", 0.4976, 0.7432, 0.3672], ["Si", 0.7492, 0.4971, 0.3694], ["Si", 0.125, 0.125, 0.3222], ["Si", 0.375, 0.375, 0.3222], ["Si", 0.125, 0.625, 0.3222], ["Si", 0.375, 0.875, 0.3222], ["Si", 0.625, 0.125, 0.3222], ["Si", 0.875, 0.375, 0.3222], ["Si", 0.625, 0.625, 0.3222], ["Si", 0.875, 0.875, 0.3222], ["Si", 0.0, 0.0, 0.2761], ["Si", 0.25, 0.25, 0.2761], ["Si", 0.0, 0.5, 0.2761], ["Si", 0.25, 0.75, 0.2761], ["Si", 0.5, 0.0, 0.2761], ["Si", 0.75, 0.25, 0.2761], ["Si", 0.5, 0.5, 0.2761], ["Si", 0.75, 0.75, 0.2761], ["Si", 0.125, 0.375, 0.2301], ["Si", 0.375, 0.125, 0.2301], ["Si", 0.125, 0.875, 0.2301], ["Si", 0.375, 0.625, 0.2301], ["Si", 0.625, 0.375, 0.2301], ["Si", 0.875, 0.125, 0.2301], ["Si", 0.625, 0.875, 0.2301], ["Si", 0.875, 0.625, 0.2301], ["Si", 0.0, 0.25, 0.1841], ["Si", 0.25, 0.0, 0.1841], ["Si", 0.0, 0.75, 0.1841], ["Si", 0.25, 0.5, 0.1841], ["Si", 0.5, 0.25, 0.1841], ["Si", 0.75, 0.0, 0.1841], ["Si", 0.5, 0.75, 0.1841], ["Si", 0.75, 0.5, 0.1841], ["Si", 0.125, 0.125, 0.1381], ["Si", 0.375, 0.375, 0.1381], ["Si", 0.125, 0.625, 0.1381], ["Si", 0.375, 0.875, 0.1381], ["Si", 0.625, 0.125, 0.1381], ["Si", 0.875, 0.375, 0.1381], ["Si", 0.625, 0.625, 0.1381], ["Si", 0.875, 0.875, 0.1381], ["Si", 0.0052, 0.9967, 0.0925], ["Si", 0.253, 0.2514, 0.0904], ["Si", 0.9982, 0.5021, 0.0909], ["Si", 0.247, 0.753, 0.0906], ["Si", 0.4929, 0.0086, 0.0908], ["Si", 0.7442, 0.2569, 0.0911], ["Si", 0.4998, 0.498, 0.0936], ["Si", 0.7539, 0.7481, 0.0939], ["Si", 0.1292, 0.3821, 0.0459], ["Si", 0.3752, 0.134, 0.0387], ["Si", 0.1268, 0.8768, 0.041], ["Si", 0.3755, 0.6222, 0.0492], ["Si", 0.6146, 0.3803, 0.0428], ["Si", 0.8834, 0.1342, 0.0518], ["Si", 0.6294, 0.8809, 0.053], ["Si", 0.8761, 0.6299, 0.0441], ["Si", 0.0202, 0.2362, 0.0031], ["Si", 0.226, 0.0278, 0.9939], ["Si", 0.9712, 0.7806, 0.9953], ["Si", 0.2626, 0.4989, 0.9985], ["Si", 0.4675, 0.2924, 0.99], ["Si", 0.7703, 0.995, 0.011], ["Si", 0.5196, 0.7397, 0.0113], ["Si", 0.7249, 0.5276, 0.0009], ["O", 0.7407, 0.2631, 0.6209], ["Hf", 0.6682, 0.7989, 0.7764], ["Ta", 0.3981, 0.4215, 0.607], ["N", 0.1239, 0.1326, 0.6874], ["O", 0.8687, 0.9848, 0.8775], ["O", 0.3659, 0.2852, 0.7446], ["O", 0.0909, 0.8922, 0.7739], ["O", 0.5198, 0.9778, 0.8948], ["O", 0.0572, 0.4977, 0.5147], ["O", 0.5445, 0.2633, 0.9434], ["N", 0.4501, 0.3642, 0.6651], ["N", 0.146, 0.6079, 0.7734], ["N", 0.8879, 0.3, 0.8567], ["O", 0.702, 0.7081, 0.5024], ["N", 0.3915, 0.512, 0.7876], ["O", 0.3512, 0.0763, 0.7252], ["N", 0.3467, 0.3851, 0.9708], ["O", 0.889, 0.8442, 0.47], ["Hf", 0.4313, 0.6211, 0.8464], ["O", 0.3853, 0.3673, 0.4756], ["Hf", 0.8177, 0.8702, 0.5792], ["O", 0.3776, 0.0438, 0.8152], ["O", 0.0897, 0.9751, 0.5057], ["O", 0.7211, 0.8271, 0.9189], ["Ta", 0.7114, 0.0603, 0.7164], ["O", 0.5638, 0.0638, 0.4803], ["Hf", 0.0833, 0.9818, 0.6453], ["Ta", 0.2832, 0.22, 0.685], ["Hf", 0.1328, 0.6788, 0.8961], ["N", 0.9609, 0.6147, 0.709], ["O", 0.8595, 0.0038, 0.5282], ["N", 0.4934, 0.5903, 0.6061], ["Ta", 0.8638, 0.7664, 0.6962], ["Hf", 0.8432, 0.4215, 0.6162], ["Hf", 0.9524, 0.959, 0.8129], ["O", 0.7788, 0.7582, 0.6421], ["O", 0.9455, 0.3116, 0.9653], ["Hf", 0.6994, 0.0225, 0.9041], ["O", 0.4872, 0.5992, 0.7049], ["N", 0.734, 0.6735, 0.7297], ["N", 0.2408, 0.3104, 0.6191], ["Hf", 0.0023, 0.2526, 0.7275], ["N", 0.9906, 0.7512, 0.9392], ["N", 0.6503, 0.06, 0.578], ["N", 0.792, 0.6363, 0.8704], ["Hf", 0.1207, 0.3773, 0.5684], ["O", 0.2088, 0.6232, 0.6761], ["O", 0.4838, 0.8111, 0.6557], ["Ta", 0.5374, 0.3147, 0.8799], ["N", 0.5572, 0.4926, 0.8781], ["O", 0.1832, 0.0355, 0.5896], ["O", 0.4368, 0.8215, 0.9773], ["N", 0.9234, 0.3863, 0.682], ["Hf", 0.2426, 0.9026, 0.5382], ["O", 0.6322, 0.8007, 0.579], ["Hf", 0.6025, 0.6542, 0.6605], ["O", 0.8486, 0.1539, 0.7063], ["O", 0.6194, 0.6432, 0.9852], ["Ta", 0.8734, 0.7858, 0.8883], ["O", 0.0183, 0.5453, 0.887], ["Ta", 0.0489, 0.2303, 0.8443], ["Ta", 0.2235, 0.4772, 0.7995], ["Hf", 0.4774, 0.1465, 0.7744], ["O", 0.1174, 0.315, 0.793], ["N", 0.368, 0.2948, 0.875], ["O", 0.6767, 0.1871, 0.8709], ["Ta", 0.3058, 0.1624, 0.5782], ["O", 0.1618, 0.7906, 0.5947], ["O", 0.5581, 0.2885, 0.8103], ["Hf", 0.5631, 0.2106, 0.6434], ["O", 0.8787, 0.37, 0.7659], ["O", 0.6658, 0.4313, 0.7537], ["N", 0.2916, 0.8015, 0.8693], ["N", 0.3954, 0.1074, 0.6406], ["Hf", 0.4017, 0.9112, 0.7085], ["O", 0.9566, 0.2915, 0.5795], ["Hf", 0.0858, 0.6582, 0.5543], ["O", 0.2532, 0.8562, 0.6717], ["Ta", 0.6634, 0.6164, 0.9111], ["O", 0.1589, 0.3682, 0.7046], ["O", 0.7203, 0.5008, 0.664], ["O", 0.8702, 0.8917, 0.9965], ["O", 0.6821, 0.1, 0.7815], ["O", 0.0242, 0.8437, 0.6888], ["O", 0.629, 0.0204, 0.6613], ["Hf", 0.7594, 0.2595, 0.8065], ["O", 0.5874, 0.2003, 0.7134], ["Hf", 0.9155, 0.4152, 0.9109], ["O", 0.2081, 0.5682, 0.9521], ["O", 0.2803, 0.9757, 0.9455], ["Hf", 0.5079, 0.9457, 0.6014], ["N", 0.9119, 0.0003, 0.6165], ["O", 0.3861, 0.8189, 0.5751], ["O", 0.5647, 0.9329, 0.7441], ["Hf", 0.3159, 0.7113, 0.6246], ["O", 0.313, 0.8294, 0.7599], ["N", 0.4081, 0.0427, 0.5484], ["Ta", 0.8123, 0.4916, 0.7228], ["O", 0.8104, 0.9109, 0.7314], ["O", 0.9296, 0.1389, 0.79], ["Hf", 0.242, 0.9257, 0.8187], ["Hf", 0.157, 0.7518, 0.7303], ["O", 0.7133, 0.0638, 0.9671], ["O", 0.74, 0.5341, 0.5734], ["Hf", 0.4879, 0.4351, 0.7361], ["Ta", 0.072, 0.5046, 0.6736], ["O", 0.5375, 0.7307, 0.8106], ["O", 0.1083, 0.0554, 0.8421], ["O", 0.5215, 0.5374, 0.5098], ["N", 0.4809, 0.2868, 0.5761], ["N", 0.7281, 0.234, 0.519], ["Ta", 0.5719, 0.1601, 0.5339], ["N", 0.7616, 0.4946, 0.9464], ["O", 0.1165, 0.13, 0.9839], ["N", 0.2534, 0.5367, 0.8628], ["O", 0.806, 0.8414, 0.8167], ["N", 0.0209, 0.5159, 0.6109], ["Ta", 0.6146, 0.6298, 0.5515], ["Ta", 0.4037, 0.8696, 0.9161], ["O", 0.9286, 0.7451, 0.5592], ["O", 0.5002, 0.7144, 0.9043], ["N", 0.2212, 0.2545, 0.5261], ["O", 0.8847, 0.3757, 0.4758], ["O", 0.2561, 0.5437, 0.5845], ["N", 0.1926, 0.7356, 0.506], ["Ta", 0.261, 0.3964, 0.9075], ["Hf", 0.8342, 0.1474, 0.5754], ["O", 0.0313, 0.8047, 0.8535], ["O", 0.36, 0.8847, 0.4758], ["N", 0.1125, 0.3074, 0.8966]]}, "structure_after_r2scan": {"lattice_angstrom": [[10.88, 0.0, 0.0], [0.0, 10.88, 0.0], [0.0, 0.0, 29.549]], "sites_fractional": [["Si", 0.9978, 0.9638, 0.4602], ["Si", 0.2678, 0.277, 0.4679], ["Si", 0.99, 0.4743, 0.4617], ["Si", 0.2645, 0.7683, 0.4565], ["Si", 0.4725, 0.9786, 0.4507], ["Si", 0.7757, 0.2732, 0.4661], ["Si", 0.4824, 0.4784, 0.4591], ["Si", 0.773, 0.7696, 0.4597], ["Si", 0.1306, 0.3724, 0.4159], ["Si", 0.3601, 0.1287, 0.415], ["Si", 0.1275, 0.8698, 0.4083], ["Si", 0.3756, 0.6214, 0.4149], ["Si", 0.6319, 0.3723, 0.4167], ["Si", 0.8796, 0.1204, 0.4218], ["Si", 0.6247, 0.8681, 0.4128], ["Si", 0.8776, 0.62, 0.4174], ["Si", 0.9997, 0.2451, 0.3708], ["Si", 0.2476, 0.0024, 0.3661], ["Si", 0.9972, 0.7433, 0.3673], ["Si", 0.2485, 0.5, 0.3683], ["Si", 0.4991, 0.2491, 0.37], ["Si", 0.7518, 0.0032, 0.3703], ["Si", 0.5001, 0.7449, 0.3675], ["Si", 0.7506, 0.4997, 0.3692], ["Si", 0.125, 0.125, 0.3222], ["Si", 0.375, 0.375, 0.3222], ["Si", 0.125, 0.625, 0.3222], ["Si", 0.375, 0.875, 0.3222], ["Si", 0.625, 0.125, 0.3222], ["Si", 0.875, 0.375, 0.3222], ["Si", 0.625, 0.625, 0.3222], ["Si", 0.875, 0.875, 0.3222], ["Si", 0.0, 0.0, 0.2761], ["Si", 0.25, 0.25, 0.2761], ["Si", 0.0, 0.5, 0.2761], ["Si", 0.25, 0.75, 0.2761], ["Si", 0.5, 0.0, 0.2761], ["Si", 0.75, 0.25, 0.2761], ["Si", 0.5, 0.5, 0.2761], ["Si", 0.75, 0.75, 0.2761], ["Si", 0.125, 0.375, 0.2301], ["Si", 0.375, 0.125, 0.2301], ["Si", 0.125, 0.875, 0.2301], ["Si", 0.375, 0.625, 0.2301], ["Si", 0.625, 0.375, 0.2301], ["Si", 0.875, 0.125, 0.2301], ["Si", 0.625, 0.875, 0.2301], ["Si", 0.875, 0.625, 0.2301], ["Si", 0.0, 0.25, 0.1841], ["Si", 0.25, 0.0, 0.1841], ["Si", 0.0, 0.75, 0.1841], ["Si", 0.25, 0.5, 0.1841], ["Si", 0.5, 0.25, 0.1841], ["Si", 0.75, 0.0, 0.1841], ["Si", 0.5, 0.75, 0.1841], ["Si", 0.75, 0.5, 0.1841], ["Si", 0.125, 0.125, 0.1381], ["Si", 0.375, 0.375, 0.1381], ["Si", 0.125, 0.625, 0.1381], ["Si", 0.375, 0.875, 0.1381], ["Si", 0.625, 0.125, 0.1381], ["Si", 0.875, 0.375, 0.1381], ["Si", 0.625, 0.625, 0.1381], ["Si", 0.875, 0.875, 0.1381], ["Si", 0.0045, 0.9967, 0.0922], ["Si", 0.2531, 0.251, 0.0902], ["Si", 0.9975, 0.5021, 0.0907], ["Si", 0.2472, 0.7529, 0.0904], ["Si", 0.494, 0.0068, 0.0905], ["Si", 0.7444, 0.2561, 0.091], ["Si", 0.4999, 0.4972, 0.0934], ["Si", 0.7529, 0.7485, 0.0936], ["Si", 0.1272, 0.3805, 0.0457], ["Si", 0.3752, 0.1315, 0.038], ["Si", 0.1256, 0.8756, 0.0402], ["Si", 0.3748, 0.6207, 0.0488], ["Si", 0.6136, 0.3778, 0.0419], ["Si", 0.8821, 0.1334, 0.051], ["Si", 0.6292, 0.8798, 0.0512], ["Si", 0.8736, 0.6289, 0.0432], ["Si", 0.021, 0.2332, 0.0024], ["Si", 0.2256, 0.0258, 0.9935], ["Si", 0.968, 0.7803, 0.9954], ["Si", 0.2612, 0.4952, 0.9989], ["Si", 0.466, 0.2893, 0.9898], ["Si", 0.7702, 0.9951, 0.0095], ["Si", 0.5208, 0.7348, 0.0106], ["Si", 0.7237, 0.5241, 0.0], ["O", 0.7322, 0.266, 0.6227], ["Hf", 0.6676, 0.794, 0.7761], ["Ta", 0.3847, 0.4268, 0.6093], ["N", 0.1201, 0.1245, 0.6856], ["O", 0.8657, 0.9872, 0.8754], ["O", 0.3583, 0.2708, 0.7444], ["O", 0.0779, 0.8816, 0.7729], ["O", 0.5185, 0.974, 0.8931], ["O", 0.0581, 0.5016, 0.5125], ["O", 0.5411, 0.2619, 0.9421], ["N", 0.4412, 0.3662, 0.6662], ["N", 0.1334, 0.599, 0.7766], ["N", 0.8811, 0.2973, 0.8535], ["O", 0.7121, 0.7282, 0.5087], ["N", 0.3819, 0.5018, 0.7882], ["O", 0.3504, 0.0624, 0.7222], ["N", 0.3446, 0.3817, 0.9707], ["O", 0.8923, 0.8571, 0.4691], ["Hf", 0.4269, 0.6172, 0.8456], ["O", 0.3918, 0.3657, 0.4763], ["Hf", 0.813, 0.8556, 0.5743], ["O", 0.3612, 0.0283, 0.812], ["O", 0.0887, 0.9878, 0.5033], ["O", 0.7221, 0.8341, 0.9182], ["Ta", 0.7051, 0.0583, 0.7154], ["O", 0.5612, 0.0618, 0.4826], ["Hf", 0.0744, 0.9705, 0.642], ["Ta", 0.2778, 0.2096, 0.6849], ["Hf", 0.1281, 0.6719, 0.8968], ["N", 0.9595, 0.6093, 0.7054], ["O", 0.8087, 0.9953, 0.5336], ["N", 0.4903, 0.5939, 0.6064], ["Ta", 0.8583, 0.7625, 0.6937], ["Hf", 0.8326, 0.4177, 0.6147], ["Hf", 0.9446, 0.9596, 0.8105], ["O", 0.7717, 0.7465, 0.6407], ["O", 0.9456, 0.3057, 0.9637], ["Hf", 0.697, 0.0237, 0.9027], ["O", 0.491, 0.5859, 0.7091], ["N", 0.7339, 0.6681, 0.7297], ["N", 0.2259, 0.3224, 0.6161], ["Hf", 0.9982, 0.2452, 0.7252], ["N", 0.9862, 0.7458, 0.9392], ["N", 0.6219, 0.0896, 0.583], ["N", 0.7886, 0.639, 0.8696], ["Hf", 0.0966, 0.3674, 0.5634], ["O", 0.2026, 0.6177, 0.677], ["O", 0.4778, 0.8061, 0.6599], ["Ta", 0.5315, 0.3098, 0.8787], ["N", 0.5569, 0.4864, 0.8749], ["O", 0.1709, 0.0447, 0.588], ["O", 0.4374, 0.8123, 0.9752], ["N", 0.9205, 0.3811, 0.6794], ["Hf", 0.2345, 0.9128, 0.538], ["O", 0.6196, 0.8096, 0.5803], ["Hf", 0.5961, 0.6474, 0.6632], ["O", 0.8425, 0.1498, 0.7033], ["O", 0.6187, 0.6382, 0.9831], ["Ta", 0.8709, 0.788, 0.8886], ["O", 0.0135, 0.5407, 0.8848], ["Ta", 0.0419, 0.224, 0.8423], ["Ta", 0.214, 0.4693, 0.8019], ["Hf", 0.4693, 0.1323, 0.7737], ["O", 0.1149, 0.3068, 0.7919], ["N", 0.3607, 0.2885, 0.8753], ["O", 0.6681, 0.1874, 0.8677], ["Ta", 0.2947, 0.1698, 0.577], ["O", 0.1503, 0.8035, 0.5962], ["O", 0.5431, 0.2842, 0.8071], ["Hf", 0.5554, 0.2148, 0.6421], ["O", 0.8842, 0.3686, 0.7638], ["O", 0.6703, 0.4201, 0.7562], ["N", 0.2907, 0.7903, 0.87], ["N", 0.3839, 0.1156, 0.6384], ["Hf", 0.3936, 0.891, 0.7152], ["O", 0.9401, 0.2828, 0.5761], ["Hf", 0.0923, 0.6576, 0.555], ["O", 0.2484, 0.8511, 0.6753], ["Ta", 0.6611, 0.6078, 0.9093], ["O", 0.1536, 0.3603, 0.7041], ["O", 0.7156, 0.4949, 0.6648], ["O", 0.8716, 0.8955, 0.9929], ["O", 0.6819, 0.1036, 0.7799], ["O", 0.0181, 0.8376, 0.6877], ["O", 0.6188, 0.0155, 0.6616], ["Hf", 0.7491, 0.2681, 0.8027], ["O", 0.5785, 0.197, 0.7126], ["Hf", 0.9133, 0.4082, 0.9094], ["O", 0.2021, 0.5616, 0.9525], ["O", 0.2817, 0.9722, 0.9451], ["Hf", 0.5006, 0.9529, 0.6038], ["N", 0.9034, 0.9888, 0.6161], ["O", 0.3741, 0.8329, 0.5788], ["O", 0.559, 0.933, 0.7473], ["Hf", 0.3095, 0.7186, 0.6261], ["O", 0.2987, 0.8081, 0.7638], ["N", 0.3958, 0.0532, 0.547], ["Ta", 0.8147, 0.4874, 0.7215], ["O", 0.8004, 0.9058, 0.7296], ["O", 0.9291, 0.137, 0.7863], ["Hf", 0.2262, 0.9092, 0.82], ["Hf", 0.1425, 0.7371, 0.7307], ["O", 0.7126, 0.0655, 0.9654], ["O", 0.7308, 0.5373, 0.574], ["Hf", 0.4856, 0.4194, 0.74], ["Ta", 0.0701, 0.4935, 0.6695], ["O", 0.5337, 0.7198, 0.8068], ["O", 0.0996, 0.0485, 0.8403], ["O", 0.5262, 0.5491, 0.5066], ["N", 0.4653, 0.2992, 0.5753], ["N", 0.7149, 0.2412, 0.5182], ["Ta", 0.5569, 0.1739, 0.5328], ["N", 0.7624, 0.4899, 0.9453], ["O", 0.1182, 0.1294, 0.9818], ["N", 0.2527, 0.531, 0.8643], ["O", 0.8023, 0.8388, 0.8166], ["N", 0.0151, 0.5082, 0.6076], ["Ta", 0.6066, 0.636, 0.553], ["Ta", 0.4035, 0.8649, 0.9153], ["O", 0.9337, 0.7365, 0.5563], ["O", 0.5039, 0.7106, 0.9016], ["N", 0.2124, 0.2585, 0.5228], ["O", 0.8858, 0.3743, 0.4767], ["O", 0.2542, 0.5654, 0.5871], ["N", 0.1952, 0.7422, 0.507], ["Ta", 0.2554, 0.3901, 0.9081], ["Hf", 0.8169, 0.1333, 0.5762], ["O", 0.0329, 0.805, 0.8543], ["O", 0.3639, 0.8848, 0.4758], ["N", 0.1048, 0.3052, 0.8939]]}, "definitions": "The barrier for holes is the channel's valence edge less the insulator's, and that for electrons is the insulator's conduction edge less the channel's. By our own rule, the glass's valence edge passes over one filled level for every 20 anions, which in oxides usually puts it 0.2 to 0.7 eV under the highest, and with nitrogen can put it further. Its conduction edge passes over up to as many empty levels that are spread over fewer than ten atoms.", "run_times": ["r²SCAN and HSE06 on the channel's crystal in our DFT code (8 atoms): 26 s on 16 vCPUs (Intel Xeon).", "melt, quench and vibrations of the glass with PET-MAD, 6 runs (102 atoms): 3,361 to 5,894 s each on 4 vCPUs (AMD EPYC).", "r²SCAN relaxation of the glass in our DFT code, 6 runs (102 atoms): 476 to 1,378 s each on 16 vCPUs (Intel Xeon).", "levels of the glass in our DFT code, once with HSE06 and twice with dielectric-dependent PBE0, 6 runs (102 atoms): 443 to 1,097 s each on 16 vCPUs (AMD EPYC, Intel Xeon).", "melt and quench of the insulator on the channel with PET-MAD, 10 runs (218 atoms): 842 to 1,650 s each on 16 vCPUs (AMD EPYC, Intel Xeon).", "r²SCAN relaxation of the stack in our DFT code, 10 runs (218 atoms): 162 to 438 s each on 16 vCPUs (AMD EPYC, Intel Xeon)."]}